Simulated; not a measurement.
{"formula": "CrZn3", "space_group": "Cmcm", "property": "Bader charges", "method": {"name": "r²SCAN, with Bader's analysis of the density", "program": "our DFT code", "known_error": "In our tests on over 100 crystals, our DFT code's and VASP's mean charges of an element differed by 0.01 e in the median, and by about 0.3 e at most, in perchlorates, where our DFT code's match a calculation with all the electrons."}, "notes": ["A Bader charge is not an oxidation state: in a salt it's usually smaller, and in an alloy it also counts how the atoms share the space.", "Our own script averages the atoms' charges, and gives any maximum of the density on a bond between two like atoms of a non-metal or metalloid to those atoms.", "Electrons between the atoms, as in an electride, count as an atom's unless the density has a maximum there.", "The remaining notes are on the crystal's structure and ground state.", "r²SCAN puts the magnetic metals Cr, Fe and Co too low in energy beside many of their compounds, so one that has been made can seem unstable, most of all where that element is among its competing phases.", "r²SCAN can give a metal moments that are too large, or that the real one lacks, and can choose the wrong order."], "structure": {"cell": {"a": 5.456, "b": 9.564, "c": 4.352}, "sites": [["Cr", "4c", 0, 0.1724, 0.25], ["Zn", "4c", 0, 0.6624, 0.25], ["Zn", "8g", 0.2542, 0.4194, 0.25]], "relaxed_in": "r²SCAN", "starting_structure": "a calculated one from the Open Quantum Materials Database"}, "values": {"mean_charges_e": {"Cr": 0.58, "Zn": -0.19}, "mean_basin_volumes_Å3": {"Cr": 12.7, "Zn": 14.7}}, "ground_state": {"method": "r²SCAN", "program": "our DFT code", "energy_above_hull_meV_per_atom": 64, "magnetic_order": "antiferromagnetic"}, "run_times": {"this_property": ["Our DFT code, r²SCAN single point with Bader charges (16 atoms, 392 k-points, spin-polarised): 50 s on 16 vCPUs (Intel Xeon)."]}}